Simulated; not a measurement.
{"formula": "Ba2SnGe2", "space_group": "Cmmm", "property": "electric field gradients and quadrupole couplings", "method": {"name": "r²SCAN", "program": "dft", "known_error": "In our tests on 74 crystals, 83 quadrupole couplings of various elements lay typically 10% from the measured ones, and within 25% four times in five, though small ones can be far off."}, "notes": ["The gradients are for atoms at rest. Vzz is the tensor's principal value of largest size. A coupling is the size of eQVzz/h, for the isotope's tabulated quadrupole moment Q (Stone, IAEA, INDC(NDS)-0833, 2021).", "Spin–orbit coupling is left out, which can move the gradients at and beside Sn. In our tests it moved some heavy elements' by next to nothing, and Bi's in Bi₂Se₃ by over half."], "caution": "Some of these results are doubtful; see the notes after them.", "values": {"sites": {"Ba": {"Vzz_1e21_V_per_m2": 6.92, "asymmetry": 0.35, "Vzz_axis": "along b (towards a neighbouring Ba)", "isotope": "137Ba", "quadrupole_coupling_size_MHz": 39.5, "highest_NQR_line_MHz": 20.1}, "Sn": {"Vzz_1e21_V_per_m2": -25.9, "asymmetry": 0.73}, "Ge": {"Vzz_1e21_V_per_m2": -8.44, "asymmetry": 0.24, "isotope": "73Ge", "quadrupole_coupling_size_MHz": 40.0, "highest_NQR_line_MHz": 6.64}}}, "structure": {"cell": {"a": 4.146, "b": 15.271, "c": 4.989}, "sites": [["Ba", "4i", 0, 0.1255, 0], ["Sn", "2c", 0.5, 0, 0.5], ["Ge", "4j", 0, 0.2981, 0.5]], "relaxed_in": "r²SCAN", "starting_structure": "a calculated one from the Alexandria database"}, "ground_state": {"method": "r²SCAN", "program": "dft", "energy_above_hull_meV_per_atom": 69, "magnetic_order": "none"}, "notes_on_the_results": {"notes": ["At Sn and Ge, a coarser mesh of k-points may change the gradient by up to a quarter, or by 0.04 × 10²¹ V/m² where it is small."]}, "run_times": {"this_property": ["r²SCAN single point with electric field gradients (5 atoms, 2,646 k-points): 13 s on 16 vCPUs (AMD EPYC).", "r²SCAN single point with electric field gradients (5 atoms, 1,200 k-points): 24 s on 4 vCPUs (AMD EPYC).", "Together these used 5.1 vCPU-minutes."]}}